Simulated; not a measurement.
{"fragment": "Mo(OH)Cl2", "formula": "MoHOCl2", "face": "β-Mo₂N(001)", "about": "Part of a network of reactions for the thermal atomic layer deposition of Mo2N on itself. The slab was cut from the crystal at rev-vdW-DF2's lattice (a = 4.244, c = 7.987 Å), and is 10.3 Å thick, with its lowest 67% of atoms held and Mo and N outermost. In rev-vdW-DF2 it had the lowest surface energy of 12 endings with the film's own formula, of 8 low-index faces that aren't polar, each in its smallest cell. In rev-vdW-DF2's tests of this slab with Cl, CO and an adatom, a finer k-mesh than the energies' moved an energy of adsorption by up to 0.03 eV (1.3%), a wider cell (where the site was the same) by 0.01 eV (0.4%), and more held layers by 0.01 eV (0.6%), where the percentages are of those energies' mean size. In rev-vdW-DF2 3.5% of the bulk crystal's phonon modes are imaginary, down to 125i cm⁻¹, so it may distort, though this slab didn't. By that functional's static energies this ending would take up more N wherever the film is stable, so a lone fragment here binds to a face that would probably be partly covered. Vibrations are taken on a rigid slab, so by the reduced mass the stretch of a bond to one of its N, other than H's, can be a quarter or more too low. The film is taken to be this form of the crystal, though it may grow in another, or be amorphous.", "method": "Plane-wave PAW DFT. rev-vdW-DF2 made the structures and vibrations, from starts that learned potentials proposed, and r²SCAN+rVV10, optB88-vdW and RPBE are single points on those structures. optB88-vdW is close kin to rev-vdW-DF2, so their agreement shows little, and RPBE has no dispersion, so it binds large fragments too weakly. A star marks what is adsorbed. Each fragment is alone in its cell on a clean face, where a film that grows is crowded and rough. Energies are electronic, with no zero-point energy unless they say so. The slab is Mo72N36, with its lowest 72 atoms held, in a cell of 1.08 nm² by 27.5 Å, with a dipole correction. Its k-mesh is 2×2 shifted for structures and 3×3 shifted for energies, which are extrapolated from a Gaussian smearing of 0.2 eV. Each energy had a search for lower electronic states. rev-vdW-DF2's also tested for a magnet, and the other methods have spin only where it found one. Free molecules and solids were relaxed in rev-vdW-DF2 too, in cells and meshes of their own, and each method has one cutoff for them and the slab. Atoms count as bonded within 1.22 times the sum of their covalent radii plus 0.1 Å, and hollows of different stacking aren't told apart. Wavenumbers are with the slab held still, so by the reduced mass the stretch of a bond to one of its atoms is too low, by up to about half where that atom is much the lighter.", "search": "The learned potential PET-MAD relaxed 112 starts, which were made by docking it at random sites. It then tried 64 changes to the lowest. Another learned potential relaxed 144 more starts. DFT relaxed 5 of the proposed structures.", "known_errors": ["Against 9 binding energies of H, O and small molecules on Ru, Rh and Ir, derived from measurements, the mean absolute error was 0.33 eV (29% of the mean size) in rev-vdW-DF2, 0.49 (43%) in r²SCAN+rVV10, 0.33 (29%) in optB88-vdW and 0.29 (25%) in RPBE. In rev-vdW-DF2, all of them were too strong. RPBE's error is mostly that of NH₃ and two alkanes, which it binds too weakly or not at all. In rev-vdW-DF2, 7 differences between them of over 0.2 eV (0.61 on average) were 25% off, and 100% had the right sign. So rev-vdW-DF2 missed our pass mark (0.2 eV and 25%, with differences under 50% off and 85% right in sign). Trends between faces are barely tested. No measured case had a halogen, a precursor or a large ligand, or was on Mo or a compound.", "In all 26 whole reactions that were checked against tabulated enthalpies (of metal halides, carbonyls and RuO₄), all four methods put the way from the gaseous precursor to the film too far uphill, by a mean 1.6 to 1.9 eV a molecule (47% to 57% of the mean size). Their spread doesn't show this error, and how it's shared among the steps is unknown.", "A random 75 early fragments were searched again, about three times as hard and from another seed. In rev-vdW-DF2 that found a state over 0.1 eV lower (3% of a mean formation energy) in 6 of them, by at most 0.8 eV. The larger ones among them had had about 50 to 65 starts on PET-MAD, where later ones have 112."], "first_starts_that_became_something_else_on_PET-MAD": {"Mo(OH)Cl* + Cl*": 39}, "formation_energy_eV": {"reaction": "Mo(solid) + 2 HCl(g) + H2O(g) → Mo(OH)Cl2* + 1.5 H2(g)", "rev-vdW-DF2": -3.86, "r²SCAN+rVV10": -4.27, "optB88-vdW": -4.14, "RPBE": -2.48, "range": "1.79 eV, 49% of their mean size (0.41 eV without RPBE)", "signs": "agree"}, "in_rev-vdW-DF2": {"bonded": "Mo to 4 Mo; Cl to 1 Mo (×2); O to 1 Mo", "bonds_to_the_slab_Å": {"Mo1–Mo(s)": [2.32, 2.78, 2.81, 3.03], "Cl2–Mo(s)": [2.49], "Cl3–Mo(s)": [2.46], "O4–Mo(s)": [2.12]}, "own_bonds_Å": {"Mo1–Cl2": 2.4, "Mo1–Cl3": 2.81, "Mo1–O4": 2.05, "O4–H5": 0.98}, "bader_charge_e": -0.97, "bader_charges_e": {"Mo1": 0.79, "Cl2": -0.58, "Cl3": -0.62, "O4": -1.13, "H5": 0.56}, "work_function_eV": {"clean": 4.15, "with_it": 4.36}, "d_band_centre_of_the_bonded_atoms_when_clean_eV": -0.3, "largest_move_of_a_slab_atom_Å": 0.29, "wavenumbers_cm-1": "85 98 112 119 132 195 200 217 235 302 369 500 681 775 3546", "poses_and_their_eV_above_it_on_the_structures_mesh": [["Mo to 4 Mo; Cl to 1 Mo (×2); O to 1 Mo", 0.0], ["Mo to 4 Mo; Cl to 1 Mo; O to 1 Mo", 0.09], ["Mo to 4 Mo; Cl to 1 Mo; O to 1 Mo", 0.14], ["Mo to 3 Mo and 1 N; Cl to 1 Mo (×2); O to 1 Mo", 0.21]], "structure_Å": "Mo1 0.00 0.00 1.58; Cl2 1.57 -1.70 2.23; Cl3 -2.01 -1.85 2.24; O4 -1.59 1.26 1.88; H5 -2.32 0.76 2.30; Mo(s) 1.12 1.16 -0.09; Mo(s) -1.76 -1.70 -0.21; Mo(s) 1.18 -1.76 -0.23; Mo(s) -1.77 1.25 -0.23"}, "doubts": ["Some of these results are doubtful; see the notes after them."], "notes_on_the_results": {"doubts": ["In DFT 1 of its 5 starts didn't stay whole, and the lowest of those became Mo(OH)Cl* + Cl*, so this minimum may be a high and short-lived one, whose energy is no guide to how strongly the face binds it."]}, "run_times": ["a search for a fragment's poses with the learned potential PET-MAD (113 atoms): 1,116 s on 16 vCPUs (AMD EPYC).", "relaxations with a learned potential, and not DFT (113 atoms): 24 s on one shared H100.", "rev-vdW-DF2 relaxation of a slab, 6 runs (108 to 113 atoms): 56 to 402 s each on 16 vCPUs (AMD EPYC, Intel Xeon).", "rev-vdW-DF2 single point on a slab, with a search for lower electronic states, 4 runs (108 to 113 atoms): 31 to 1,487 s each on 16 vCPUs (AMD EPYC, Intel Xeon).", "r²SCAN+rVV10 single point on a slab, with a search for lower electronic states, 2 runs (108 to 113 atoms): 227 to 244 s each on 16 vCPUs (AMD EPYC).", "optB88-vdW single point on a slab, with a search for lower electronic states, 2 runs (108 to 113 atoms): 95 to 100 s each on 16 vCPUs (AMD EPYC, Intel Xeon).", "RPBE single point on a slab, with a search for lower electronic states, 2 runs (108 to 113 atoms): 75 to 122 s each on 16 vCPUs (AMD EPYC, Intel Xeon).", "rev-vdW-DF2 force constants of an adsorbate by finite differences in the DFT code (113 atoms): 1,200 s on 16 vCPUs (Intel Xeon)."]}